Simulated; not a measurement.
{"formula": "Li4GaCr3O8", "space_group": "P2/m", "property": "effective masses", "method": {"name": "r²SCAN+U without spin–orbit coupling or phonons, as the bare bands' conductivity masses, averaged over each edge's carriers at 300 K", "program": "The DFT code and BoltzTraP2 26.3.1"}, "notes": ["A carrier's mass is the harmonic mean over directions.", "The distance to the next band is the least at one k-point, among the states within 0.1 eV of the edge.", "The moments are held in their order, which a real crystal may have lost at 300 K. Another order, even of nearly the same energy, can halve or double a heavy mass.", "The calculated cell is nearly 8 copies of a smaller one. That folds the bands, so the next band can be the same one, brought from another wavevector.", "These masses can depend strongly on the U, and with the same U two codes differed by a quarter in one of our tests. Real carriers in such a crystal may hop as small polarons, which are left out.", "The remaining notes are on the crystal's structure and ground state.", "In our tests on oxides, the gap in r²SCAN with a U missed measured ones by 0.5 eV on average, and was about as often too wide as too narrow.", "r²SCAN+U can choose the wrong magnetic order, or give one to a crystal that really has none."], "caution": "Some of these results are doubtful; see the notes after them.", "structure": {"cell": {"a": 5.022, "b": 5.82, "c": 5.078, "beta": 109.22}, "sites": [["Li", "1a", 0, 0, 0], ["Li", "1b", 0, 0.5, 0], ["Li", "2j", 0.5, 0.2498, 0], ["Ga", "1g", 0.5, 0, 0.5], ["Cr", "1h", 0.5, 0.5, 0.5], ["Cr", "2k", 0, 0.2495, 0.5], ["O", "2m", 0.2438, 0, 0.7262], ["O", "2n", 0.2402, 0.5, 0.726], ["O", "4o", 0.2591, 0.249, 0.2738]], "relaxed_in": "r²SCAN+U (U = 1 eV on Cr)", "starting_structure": "a calculated one from the Materials Project"}, "values": {"electron_mass_mₑ": 4.5, "electron_masses_by_direction_mₑ": {"along b": 2.7, "along a": 3.8, "normal to the ab plane": 29}, "electron_density_of_states_mass_mₑ": 10, "effective_density_of_conduction_states_at_300_K_per_cm3": 7.9e+20, "distance_to_the_next_conduction_band_of_its_spin_eV": 0.0, "hole_mass_mₑ": 8.3, "hole_masses_by_direction_mₑ": {"along a": 3.6, "normal to the ab plane": 20, "along b": 32}, "hole_density_of_states_mass_mₑ": 10, "effective_density_of_valence_states_at_300_K_per_cm3": 8.1e+20, "distance_to_the_next_valence_band_of_its_spin_eV": 0.11}, "ground_state": {"method": "r²SCAN+U", "program": "dft", "energy_above_hull_meV_per_atom": 12, "magnetic_order": "antiferromagnetic"}, "notes_on_the_results": {"on_the_method": {"known_error": "We have no test on magnets or on bands as narrow as its electrons' and holes', whose masses depend strongly on the functional and the U, and whose real carriers often hop as small polarons."}}, "run_times": {"this_property": ["r²SCAN+U single point with band energies, 6 runs (32 atoms, 144 k-points, spin-polarised): from 17 s (bands at 60 k-points) to 2.1 min (bands at 264 k-points) on 16 vCPUs, summing to 7.3 min.", "BoltzTraP2, band interpolation and Boltzmann transport (32 atoms, 26 bands, 576 irreducible k-points): 12 s on 4 vCPUs (AMD EPYC).", "Together these used 2.0 vCPU-hours."]}}